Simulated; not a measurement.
{"formula": "MnPd15Sb4", "space_group": "P4/mmm", "property": "electric field gradients and quadrupole couplings", "method": {"name": "r²SCAN", "program": "our DFT code", "known_error": "In our tests on 74 crystals, none a known magnet or with a U, 83 quadrupole couplings lay typically 10% from the measured ones, but small ones can be far off, and in four salts with nearly degenerate d orbitals Fe's Mössbauer splittings were mostly 1.6 to 3 times too large."}, "notes": ["The gradients are for atoms at rest. Vzz is the tensor's principal value of largest size. A coupling is the size of eQVzz/h, for the isotope's tabulated quadrupole moment Q (Stone, IAEA, INDC(NDS)-0833, 2021). A site's number counts its element's sites in the structure's order.", "Spin–orbit coupling is left out, which can move the gradients at and beside Sb. In our tests it moved some heavy elements' by next to nothing, and Bi's in Bi₂Se₃ by over half.", "The gradients are those of the magnetic state, whose order, uneven filling of the orbitals or slight distortion can give a site a gradient or an asymmetry that the structure's symmetry forbids. Where it makes a site's atoms differ, the largest is given. An NQR line leaves out the hyperfine field of that order, which would split it.", "The remaining notes are on the crystal's structure and ground state.", "r²SCAN can give a metal moments that are too large, or that the real one lacks, and can choose the wrong order."], "caution": "Some of these results are doubtful; see the notes after them.", "structure": {"cell": {"a": 4.012, "c": 19.867}, "sites": [["Mn", "1a", 0, 0, 0], ["Pd", "1c", 0.5, 0.5, 0], ["Pd", "2e", 0, 0.5, 0.5], ["Pd", "2h", 0.5, 0.5, 0.2001], ["Pd", "2h", 0.5, 0.5, 0.3998], ["Pd", "4i", 0, 0.5, 0.0964], ["Pd", "4i", 0, 0.5, 0.2986], ["Sb", "2g", 0, 0, 0.1905], ["Sb", "2g", 0, 0, 0.3972]], "relaxed_in": "r²SCAN", "starting_structure": "a calculated one from the Alexandria database"}, "values": {"sites": {"Mn": {"Vzz_1e21_V_per_m2": 1.16, "asymmetry": 0.0, "isotope": "55Mn", "quadrupole_coupling_size_MHz": 9.23, "highest_NQR_line_MHz": 2.77}, "Pd1": {"Vzz_1e21_V_per_m2": -2.88, "asymmetry": 0.0, "isotope": "105Pd", "quadrupole_coupling_size_MHz": 46.0, "highest_NQR_line_MHz": 13.8}, "Pd2": {"Vzz_1e21_V_per_m2": -8.89, "asymmetry": 0.09, "isotope": "105Pd", "quadrupole_coupling_size_MHz": 142, "highest_NQR_line_MHz": 42.5}, "Pd3": {"Vzz_1e21_V_per_m2": -8.87, "asymmetry": 0.0, "isotope": "105Pd", "quadrupole_coupling_size_MHz": 142, "highest_NQR_line_MHz": 42.5}, "Pd4": {"Vzz_1e21_V_per_m2": -8.87, "asymmetry": 0.0, "isotope": "105Pd", "quadrupole_coupling_size_MHz": 142, "highest_NQR_line_MHz": 42.5}, "Pd5": {"Vzz_1e21_V_per_m2": -6.77, "asymmetry": 0.28, "isotope": "105Pd", "quadrupole_coupling_size_MHz": 108, "highest_NQR_line_MHz": 31.9}, "Pd6": {"Vzz_1e21_V_per_m2": -8.96, "asymmetry": 0.0, "isotope": "105Pd", "quadrupole_coupling_size_MHz": 143, "highest_NQR_line_MHz": 42.9}, "Sb1": {"Vzz_1e21_V_per_m2": 1.14, "asymmetry": 0.0, "Vzz_axis": "along c", "isotope": "121Sb", "quadrupole_coupling_size_MHz": 15.0, "highest_NQR_line_MHz": 4.49}, "Sb2": {"Vzz_1e21_V_per_m2": 0.77, "asymmetry": 0.0, "Vzz_axis": "along c", "isotope": "121Sb", "quadrupole_coupling_size_MHz": 10.1, "highest_NQR_line_MHz": 3.02}}}, "ground_state": {"method": "r²SCAN", "program": "our DFT code", "energy_above_hull_meV_per_atom": 38, "magnetic_order": "ferromagnetic", "kind_of_order_is_decided_in_this_method": false}, "notes_on_the_results": {"notes": ["At Sb2, a coarser mesh of k-points changes the gradient by 25%.", "By Löwdin's projections, Sb1's p orbital along the axis of Vzz holds 1.05 electrons, and the two across it 1.05 each on average; Sb2's p orbital along the axis of Vzz holds 1.03 electrons, and the two across it 1.04 each on average. These counts move charge from anions to cations, so they compare only between sites with like neighbours, and to about 0.03 electron. In our tests an imbalance of under 0.2 electron followed the gradient poorly.", "The gradient at Pd1, Pd2, Pd3, Pd4, Pd5 and Pd6 is what is left of large parts that cancel. In our repeats of gradients over 0.3 × 10²¹ V/m² that passed our other checks, our DFT code's and VASP's sizes differed by over a quarter at 3 of 36 sites of Pd and 12 of 55 of Pt.", "At Mn, Pd1, Pd2, Pd3, Pd4, Pd5 and Pd6, a coarser mesh of k-points may change the gradient by up to a quarter, or by 0.04 × 10²¹ V/m² where it is small.", "The remaining notes are on the crystal's structure and ground state.", "The magnetic order is undecided, since the lowest states are too close to rank with confidence."]}, "run_times": {"this_property": ["Our DFT code, r²SCAN single point with electric field gradients, 2 runs (20 atoms, spin-polarised): 74 s (288 k-points) and 2.5 min (576 k-points) on 16 vCPUs (Intel Xeon).", "Our DFT code, r²SCAN single point (20 atoms, 676 k-points, spin-polarised): 3.1 min on 16 vCPUs (Intel Xeon).", "Together these used 1.8 vCPU-hours."]}}